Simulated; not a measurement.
{"formula": "Sr3SnCl8", "space_group": "I4/mmm", "property": "orbital make-up of the electronic states", "method": {"name": "r²SCAN+rVV10, with Löwdin's projections of the states", "program": "our DFT code", "known_error": "In our tests on 61 crystals, our DFT code and VASP agreed within 0.05 eV on a centre and 1 point on a share nine times in ten, but another choice of orbitals often changes a share by 10 to 60% of itself, and typically moves a centre by 0.1 eV, or by 0.3 for an early metal's d and 0.7 for a metal's p."}, "notes": ["Our DFT code projects the states on free atoms' orbitals, made orthogonal by Löwdin's method, and our own script averages over energy, so counts and shares are approximate.", "A shell's centre is the mean energy of the middle 80% of its filled states, over all its element's atoms, and its marks are the means around their 10% and 90% points. Its count includes its share of the bonds, so a formally empty shell has one too.", "Energies are from the valence-band top, and states are counted down to −17 eV. A shell may have gaps between its marks, so its centre is a mean and needn't be a level. Weight in a distant band can pull a mark far out, and the centre too.", "The shares of the highest filled and the lowest empty state are means over any states that are degenerate with them. Those within 0.3 eV can differ, since a flatter band nearby can outweigh that state.", "The rest of the states lies in shells that aren't named, such as most elements' outer s, or in no orbital, as between the atoms. Most metals' empty p shells aren't projected on, so their neighbours' counts and shares take in part of that weight.", "The empty d shell of Sr is projected on for the shares, and not for the counts.", "The d shell of Sr is wide enough to take in part of the neighbours' states, so its weight in the filled states can be too high.", "These states are calculated without spin–orbit coupling, which would split Sn 5p.", "The remaining notes are on the crystal's structure and ground state.", "The gap of a halide in r²SCAN+rVV10 is typically 25 to 35% too narrow, by our tests.", "With spin–orbit coupling a gap in r²SCAN+rVV10 is usually too narrow, so it needn't be nearer the real one than the gap without."], "values": {"filled_shells": {"Sn 5s": {"electrons_per_atom": 2.0, "centre_eV": -4.33, "lower_mark_eV": -6.2, "upper_mark_eV": -0.3}, "Sn 5p": {"electrons_per_atom": 1.2, "centre_eV": null, "lower_mark_eV": null, "upper_mark_eV": -2.1}, "Cl 3p": {"electrons_per_atom": 5.7, "centre_eV": -2.11, "lower_mark_eV": -3.3, "upper_mark_eV": -1.1}}, "shares_within_0.3_eV_of_the_valence_band_top_percent": {"Cl 3p": 68, "Sn 5s": 30, "Sr 4d": 1, "the rest": 1}, "shares_within_0.3_eV_of_the_conduction_band_bottom_percent": {"Sn 5p": 65, "Sr 4d": 15, "Cl 3p": 8, "the rest": 12}, "shares_of_the_highest_filled_state_percent": {"Cl 3p": 70, "Sn 5s": 29, "the rest": 1}, "shares_of_the_lowest_empty_state_percent": {"Sn 5p": 63, "Sr 4d": 15, "Cl 3p": 7, "the rest": 16}}, "structure": {"cell": {"a": 6.927, "c": 13.853}, "sites": [["Sr", "2a", 0, 0, 0], ["Sr", "4d", 0, 0.5, 0.25], ["Sn", "2b", 0, 0, 0.5], ["Cl", "16m", 0.2487, 0.2487, 0.3756]], "relaxed_in": "r²SCAN+rVV10", "starting_structure": "a calculated one, made by putting other elements into a structure from the Materials Project or the Crystallography Open Database and relaxing it with the learned potential PET-OMat"}, "ground_state": {"method": "r²SCAN+rVV10", "program": "our DFT code", "energy_above_hull_meV_per_atom": 25, "magnetic_order": "none"}, "notes_on_the_results": {"notes": ["Part of Sn 5p lies far down, among the s bands, which pull its lower mark down to −14.3 eV, and can pull its centre too, which comes out at −4.69 eV, so neither is given as a value."]}, "run_times": {"this_property": ["Our DFT code, r²SCAN+rVV10 single point with density of states, 2 runs (12 atoms, 4×4×4 k-mesh, 9×9×9 k-mesh for the density of states): 25 to 26 s each on 16 vCPUs (Intel Xeon).", "Of these, the runs added for the analysis of the shells (methods run: r²SCAN+rVV10) used 6.7 vCPU-minutes.", "Of these, the runs added for the analysis of the band edges (methods run: r²SCAN+rVV10) used 6.9 vCPU-minutes.", "A calculation may also rest on runs that weren't added for it."]}}